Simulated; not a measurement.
{"series": "Atoms on a site of Te, in monolayer GaTe", "what_changes": "what is put in", "about": "These values are gathered from the members' own records, and the series may have further members that aren't given here. A pair of members is compared in the methods that have both. The methods disagree on it if two put it in opposite orders, each by more than any stated margin, and it's otherwise too close to tell if one is within that margin. Signs are counted likewise. A percentage is null where the mean size is within the margin. Agreement between methods doesn't show that they're right.", "quantities": [{"quantity": "the neutral defect's formation energy, with every element from its own phase, in eV", "methods_and_checks": ["Plane-wave DFT, of single defects or pairs in free-standing monolayers, in cells of 72 to 252 sites at Γ, with no spin–orbit coupling. Each charge's lowest shape and spin was searched for, and charged cells are corrected to a lone defect. HSE06, r²SCAN+rVV10 and rev-vdW-DF2 are relaxed on their own lattices. The screened hybrid, whose exact exchange follows the sheet's screening, is a single point on HSE06's structure. X_Y is X on a site of Y, v a vacancy, ad an adatom and i an interstitial. The levels missed their lab check, by about 15% of the gap against 12 that were measured on substrates, and ordered those no better than chance. HSE06's type of doping was right in 24 of 26 cases. No formation energy was checked against a measurement."], "members": [{"member": "v_Te", "HSE06": 2.67, "r²SCAN+rVV10": 2.58, "rev-vdW-DF2": 2.12}, {"member": "H_Te", "HSE06": 2.83, "r²SCAN+rVV10": 2.7, "rev-vdW-DF2": 2.35}, {"member": "B_Te", "note": "At the charge 0, r²SCAN+rVV10 has another shape or spin than HSE06, and rev-vdW-DF2 starts from that.", "HSE06": 4.05, "r²SCAN+rVV10": 3.75, "rev-vdW-DF2": 3.48}, {"member": "C_Te", "note": "At the charge 0, r²SCAN+rVV10 has another shape or spin than HSE06, and rev-vdW-DF2 starts from that.", "HSE06": 4.21, "r²SCAN+rVV10": 3.94, "rev-vdW-DF2": 3.74}, {"member": "N_Te", "HSE06": 2.41, "r²SCAN+rVV10": 1.87, "rev-vdW-DF2": 1.77}, {"member": "O_Te", "HSE06": -1.09, "r²SCAN+rVV10": -1.49, "rev-vdW-DF2": -1.57}, {"member": "F_Te", "HSE06": -1.09, "r²SCAN+rVV10": -1.38, "rev-vdW-DF2": -1.52}, {"member": "Si_Te", "HSE06": 2.24, "r²SCAN+rVV10": 2.26, "rev-vdW-DF2": 1.92}, {"member": "P_Te", "HSE06": 1.3, "r²SCAN+rVV10": 1.13, "rev-vdW-DF2": 1.05}, {"member": "S_Te", "HSE06": -0.42, "r²SCAN+rVV10": -0.55, "rev-vdW-DF2": -0.53}, {"member": "Cl_Te", "HSE06": 0.54, "r²SCAN+rVV10": 0.23, "rev-vdW-DF2": 0.09}, {"member": "Ga_Te", "HSE06": 2.47, "r²SCAN+rVV10": 2.4, "rev-vdW-DF2": 2.09}, {"member": "Ge_Te", "HSE06": 2.0, "r²SCAN+rVV10": 2.03, "rev-vdW-DF2": 1.67}, {"member": "As_Te", "HSE06": 1.21, "r²SCAN+rVV10": 1.09, "rev-vdW-DF2": 1.03}, {"member": "Se_Te", "HSE06": -0.41, "r²SCAN+rVV10": -0.46, "rev-vdW-DF2": -0.42}, {"member": "Br_Te", "HSE06": 0.83, "r²SCAN+rVV10": 0.77, "rev-vdW-DF2": 0.61}, {"member": "Sb_Te", "HSE06": 1.54, "r²SCAN+rVV10": 1.47, "rev-vdW-DF2": 1.34}, {"member": "I_Te", "HSE06": 1.3, "r²SCAN+rVV10": 1.27, "rev-vdW-DF2": 1.06}, {"member": "Au_Te", "HSE06": 2.28, "r²SCAN+rVV10": 2.27, "rev-vdW-DF2": 1.86}, {"member": "Bi_Te", "HSE06": 1.83, "r²SCAN+rVV10": 1.78, "rev-vdW-DF2": 1.59}], "agreement": {"margin": 0.1, "all methods": {"on_each_member's_sign": {"agree": 19, "disagree": 0, "too_close_to_tell": 1}, "on_each_pair's_order": {"agree": 177, "disagree": 3, "too_close_to_tell": 10}}, "r²SCAN+rVV10 against HSE06": {"on_each_member's_sign": {"agree": 20, "disagree": 0}, "on_each_pair's_order": {"agree": 179, "disagree": 3, "too_close_to_tell": 8}, "mean_difference": -0.152, "mean_absolute_difference_as_percent_of_the_mean_size": 8.6, "mean_absolute_difference_in_changes_between_members_as_percent_of_their_mean_size": 9.8}, "rev-vdW-DF2 against HSE06": {"on_each_member's_sign": {"agree": 19, "disagree": 0, "too_close_to_tell": 1}, "on_each_pair's_order": {"agree": 178, "disagree": 1, "too_close_to_tell": 11}, "mean_difference": -0.348, "mean_absolute_difference_as_percent_of_the_mean_size": 19.0, "mean_absolute_difference_in_changes_between_members_as_percent_of_their_mean_size": 11.2}}}, {"quantity": "the (+1/0) level, in eV above the middle of each method's own gap", "methods_and_checks": ["Plane-wave DFT, of single defects or pairs in free-standing monolayers, in cells of 72 to 252 sites at Γ, with no spin–orbit coupling. Each charge's lowest shape and spin was searched for, and charged cells are corrected to a lone defect. HSE06, r²SCAN+rVV10 and rev-vdW-DF2 are relaxed on their own lattices. The screened hybrid, whose exact exchange follows the sheet's screening, is a single point on HSE06's structure. X_Y is X on a site of Y, v a vacancy, ad an adatom and i an interstitial. The levels missed their lab check, by about 15% of the gap against 12 that were measured on substrates, and ordered those no better than chance. HSE06's type of doping was right in 24 of 26 cases. No formation energy was checked against a measurement."], "members": [{"member": "v_Te", "note": "HSE06's gap is 2.17 eV.", "HSE06": -0.86, "screened hybrid": -0.85, "r²SCAN+rVV10": -0.94, "rev-vdW-DF2": -0.83}, {"member": "H_Te", "note": "HSE06's gap is 2.17 eV. At the charge +1, r²SCAN+rVV10 has another shape or spin than HSE06, and rev-vdW-DF2 starts from that. In HSE06 the charge 0 is never the lowest (negative U).", "HSE06": 0.02, "screened hybrid": -0.04, "r²SCAN+rVV10": -0.11, "rev-vdW-DF2": -0.05}, {"member": "B_Te", "note": "HSE06's gap is 2.17 eV. At the charge +1, r²SCAN+rVV10 has another shape or spin than HSE06, and rev-vdW-DF2 starts from that. At the charge 0, r²SCAN+rVV10 has another shape or spin than HSE06, and rev-vdW-DF2 starts from that.", "HSE06": -0.87, "screened hybrid": -0.99, "r²SCAN+rVV10": -1.09, "rev-vdW-DF2": -0.83}, {"member": "C_Te", "note": "HSE06's gap is 2.17 eV. In HSE06 and the screened hybrid the perfect sheet's own level for trapped holes is deeper than this one or within 0.2 eV of it, so in this step the defect holds them little better, if at all. At the charge +1, r²SCAN+rVV10 has another shape or spin than HSE06, and rev-vdW-DF2 starts from that. At the charge 0, r²SCAN+rVV10 has another shape or spin than HSE06, and rev-vdW-DF2 starts from that.", "HSE06": -1.23, "screened hybrid": -1.22, "r²SCAN+rVV10": -1.18, "rev-vdW-DF2": -0.99}, {"member": "N_Te", "note": "HSE06's gap is 2.17 eV. In HSE06 and the screened hybrid the perfect sheet's own level for trapped holes is deeper than this one or within 0.2 eV of it, so in this step the defect holds them little better, if at all.", "HSE06": -1.23, "screened hybrid": -1.21, "r²SCAN+rVV10": -1.09, "rev-vdW-DF2": -0.88}, {"member": "O_Te", "note": "No such level was found in or near the gap."}, {"member": "F_Te", "note": "HSE06's gap is 2.17 eV.", "HSE06": 0.03, "screened hybrid": -0.07, "r²SCAN+rVV10": -0.11, "rev-vdW-DF2": -0.02}, {"member": "Si_Te", "note": "HSE06's gap is 2.17 eV. In HSE06 and the screened hybrid the perfect sheet's own level for trapped holes is deeper than this one or within 0.2 eV of it, so in this step the defect holds them little better, if at all.", "HSE06": -1.25, "screened hybrid": -1.25, "r²SCAN+rVV10": -1.2, "rev-vdW-DF2": -1.01}, {"member": "P_Te", "note": "HSE06's gap is 2.17 eV. In the screened hybrid the perfect sheet's own level for trapped holes is deeper than this one or within 0.2 eV of it, so in this step the defect holds them little better, if at all.", "HSE06": -1.17, "screened hybrid": -1.16, "r²SCAN+rVV10": -1.06, "rev-vdW-DF2": -0.85}, {"member": "S_Te", "note": "HSE06's gap is 2.17 eV. In HSE06 and the screened hybrid the perfect sheet's own level for trapped holes is deeper than this one or within 0.2 eV of it, so in this step the defect holds them little better, if at all.", "HSE06": -1.38, "screened hybrid": -1.36}, {"member": "Cl_Te", "note": "HSE06's gap is 2.17 eV.", "HSE06": 0.33, "screened hybrid": 0.3, "r²SCAN+rVV10": 0.29, "rev-vdW-DF2": 0.35}, {"member": "Ga_Te", "note": "HSE06's gap is 2.17 eV.", "HSE06": -0.82, "screened hybrid": -0.85, "r²SCAN+rVV10": -0.81, "rev-vdW-DF2": -0.68}, {"member": "Ge_Te", "note": "HSE06's gap is 2.17 eV. In HSE06 and the screened hybrid the perfect sheet's own level for trapped holes is deeper than this one or within 0.2 eV of it, so in this step the defect holds them little better, if at all.", "HSE06": -1.23, "screened hybrid": -1.23, "r²SCAN+rVV10": -1.18, "rev-vdW-DF2": -1.0}, {"member": "As_Te", "note": "HSE06's gap is 2.17 eV. At the charge +1, r²SCAN+rVV10 has another shape or spin than HSE06, and rev-vdW-DF2 starts from that.", "HSE06": -0.92, "screened hybrid": -1.08, "r²SCAN+rVV10": -1.06, "rev-vdW-DF2": -0.86}, {"member": "Se_Te", "note": "HSE06's gap is 2.17 eV. In HSE06 and the screened hybrid the perfect sheet's own level for trapped holes is deeper than this one or within 0.2 eV of it, so in this step the defect holds them little better, if at all.", "HSE06": -1.38, "screened hybrid": -1.36}, {"member": "Br_Te", "note": "HSE06's gap is 2.17 eV.", "HSE06": 0.4, "screened hybrid": 0.37, "r²SCAN+rVV10": 0.34, "rev-vdW-DF2": 0.39}, {"member": "Sb_Te", "note": "HSE06's gap is 2.17 eV.", "HSE06": -0.81, "screened hybrid": -0.94, "r²SCAN+rVV10": -1.0, "rev-vdW-DF2": -0.77}, {"member": "I_Te", "note": "HSE06's gap is 2.17 eV.", "HSE06": 0.46, "screened hybrid": 0.43, "r²SCAN+rVV10": 0.39, "rev-vdW-DF2": 0.42}, {"member": "Au_Te", "note": "HSE06's gap is 2.17 eV.", "HSE06": -0.12, "screened hybrid": -0.19, "r²SCAN+rVV10": -0.14, "rev-vdW-DF2": -0.02}, {"member": "Bi_Te", "note": "HSE06's gap is 2.17 eV.", "HSE06": -1.1, "screened hybrid": -1.13, "r²SCAN+rVV10": -1.07, "rev-vdW-DF2": -0.88}], "agreement": {"margin": 0.1, "all methods": {"on_each_member's_sign": {"agree": 16, "disagree": 0, "too_close_to_tell": 3}, "on_each_pair's_order": {"agree": 126, "disagree": 0, "too_close_to_tell": 45}}, "screened hybrid against HSE06": {"on_each_member's_sign": {"agree": 17, "disagree": 0, "too_close_to_tell": 2}, "on_each_pair's_order": {"agree": 142, "disagree": 0, "too_close_to_tell": 29}, "mean_difference": -0.0368, "mean_absolute_difference_as_percent_of_the_mean_size": 5.6, "mean_absolute_difference_in_changes_between_members_as_percent_of_their_mean_size": 8.6}, "r²SCAN+rVV10 against HSE06": {"on_each_member's_sign": {"agree": 15, "disagree": 0, "too_close_to_tell": 2}, "on_each_pair's_order": {"agree": 97, "disagree": 0, "too_close_to_tell": 39}, "mean_difference": -0.0382, "mean_absolute_difference_as_percent_of_the_mean_size": 11.9, "mean_absolute_difference_in_changes_between_members_as_percent_of_their_mean_size": 17.1}, "rev-vdW-DF2 against HSE06": {"on_each_member's_sign": {"agree": 14, "disagree": 0, "too_close_to_tell": 3}, "on_each_pair's_order": {"agree": 98, "disagree": 0, "too_close_to_tell": 38}, "mean_difference": 0.109, "mean_absolute_difference_as_percent_of_the_mean_size": 17.1, "mean_absolute_difference_in_changes_between_members_as_percent_of_their_mean_size": 21.7}}}, {"quantity": "the (0/-1) level, in eV above the middle of each method's own gap", "methods_and_checks": ["Plane-wave DFT, of single defects or pairs in free-standing monolayers, in cells of 72 to 252 sites at Γ, with no spin–orbit coupling. Each charge's lowest shape and spin was searched for, and charged cells are corrected to a lone defect. HSE06, r²SCAN+rVV10 and rev-vdW-DF2 are relaxed on their own lattices. The screened hybrid, whose exact exchange follows the sheet's screening, is a single point on HSE06's structure. X_Y is X on a site of Y, v a vacancy, ad an adatom and i an interstitial. The levels missed their lab check, by about 15% of the gap against 12 that were measured on substrates, and ordered those no better than chance. HSE06's type of doping was right in 24 of 26 cases. No formation energy was checked against a measurement."], "members": [{"member": "v_Te", "note": "HSE06's gap is 2.17 eV.", "HSE06": 0.64, "screened hybrid": 0.58, "r²SCAN+rVV10": 0.52, "rev-vdW-DF2": 0.6}, {"member": "H_Te", "note": "HSE06's gap is 2.17 eV. In HSE06 the charge 0 is never the lowest (negative U).", "HSE06": -0.01, "screened hybrid": -0.01, "r²SCAN+rVV10": -0.03, "rev-vdW-DF2": 0.06}, {"member": "B_Te", "note": "HSE06's gap is 2.17 eV. At the charge 0, r²SCAN+rVV10 has another shape or spin than HSE06, and rev-vdW-DF2 starts from that.", "HSE06": -0.48, "screened hybrid": -0.57, "r²SCAN+rVV10": -0.41, "rev-vdW-DF2": -0.25}, {"member": "C_Te", "note": "HSE06's gap is 2.17 eV. At the charge 0, r²SCAN+rVV10 has another shape or spin than HSE06, and rev-vdW-DF2 starts from that.", "HSE06": -0.01, "screened hybrid": -0.19, "r²SCAN+rVV10": -0.07, "rev-vdW-DF2": 0.17}, {"member": "N_Te", "note": "HSE06's gap is 2.17 eV.", "HSE06": -0.28, "screened hybrid": -0.25, "r²SCAN+rVV10": -0.18, "rev-vdW-DF2": -0.06}, {"member": "O_Te", "note": "HSE06's gap is 2.17 eV. The defect overlaps its images, so this value depends on the cell's size. In r²SCAN+rVV10 it moves by +0.14 eV from Γ to the zone's boundary.", "HSE06": 1.12, "screened hybrid": 1.12, "r²SCAN+rVV10": 1.01, "rev-vdW-DF2": 0.85}, {"member": "F_Te", "note": "HSE06's gap is 2.17 eV.", "HSE06": 0.27, "screened hybrid": 0.26, "r²SCAN+rVV10": 0.23, "rev-vdW-DF2": 0.28}, {"member": "Si_Te", "note": "HSE06's gap is 2.17 eV.", "HSE06": 0.55, "screened hybrid": 0.42, "r²SCAN+rVV10": 0.36, "rev-vdW-DF2": 0.59}, {"member": "P_Te", "note": "HSE06's gap is 2.17 eV.", "HSE06": -0.23, "screened hybrid": -0.2, "r²SCAN+rVV10": -0.19, "rev-vdW-DF2": -0.09}, {"member": "S_Te", "note": "No such level was found in or near the gap."}, {"member": "Cl_Te", "note": "HSE06's gap is 2.17 eV.", "HSE06": 0.63, "screened hybrid": 0.64, "r²SCAN+rVV10": 0.55, "rev-vdW-DF2": 0.51}, {"member": "Ga_Te", "note": "HSE06's gap is 2.17 eV.", "HSE06": -0.05, "screened hybrid": -0.07, "r²SCAN+rVV10": -0.03, "rev-vdW-DF2": 0.06}, {"member": "Ge_Te", "note": "HSE06's gap is 2.17 eV.", "HSE06": 0.48, "screened hybrid": 0.36, "r²SCAN+rVV10": 0.32, "rev-vdW-DF2": 0.51}, {"member": "As_Te", "note": "HSE06's gap is 2.17 eV.", "HSE06": -0.24, "screened hybrid": -0.21, "r²SCAN+rVV10": -0.22, "rev-vdW-DF2": -0.13}, {"member": "Se_Te", "note": "No such level was found in or near the gap."}, {"member": "Br_Te", "note": "HSE06's gap is 2.17 eV.", "HSE06": 0.67, "screened hybrid": 0.71, "r²SCAN+rVV10": 0.66, "rev-vdW-DF2": 0.52}, {"member": "Sb_Te", "note": "HSE06's gap is 2.17 eV.", "HSE06": -0.23, "screened hybrid": -0.22, "r²SCAN+rVV10": -0.22, "rev-vdW-DF2": -0.14}, {"member": "I_Te", "note": "HSE06's gap is 2.17 eV.", "HSE06": 0.68, "screened hybrid": 0.72, "r²SCAN+rVV10": 0.66, "rev-vdW-DF2": 0.53}, {"member": "Au_Te", "note": "HSE06's gap is 2.17 eV.", "HSE06": 0.59, "screened hybrid": 0.6, "r²SCAN+rVV10": 0.61, "rev-vdW-DF2": 0.61}, {"member": "Bi_Te", "note": "HSE06's gap is 2.17 eV.", "HSE06": -0.3, "screened hybrid": -0.27, "r²SCAN+rVV10": -0.28, "rev-vdW-DF2": -0.19}], "agreement": {"margin": 0.1, "all methods": {"on_each_member's_sign": {"agree": 13, "disagree": 1, "too_close_to_tell": 4}, "on_each_pair's_order": {"agree": 112, "disagree": 2, "too_close_to_tell": 39}}, "screened hybrid against HSE06": {"on_each_member's_sign": {"agree": 15, "disagree": 0, "too_close_to_tell": 3}, "on_each_pair's_order": {"agree": 120, "disagree": 0, "too_close_to_tell": 33}, "mean_difference": -0.0211, "mean_absolute_difference_as_percent_of_the_mean_size": 11.3, "mean_absolute_difference_in_changes_between_members_as_percent_of_their_mean_size": 13.2}, "r²SCAN+rVV10 against HSE06": {"on_each_member's_sign": {"agree": 15, "disagree": 0, "too_close_to_tell": 3}, "on_each_pair's_order": {"agree": 125, "disagree": 0, "too_close_to_tell": 28}, "mean_difference": -0.0283, "mean_absolute_difference_as_percent_of_the_mean_size": 14.9, "mean_absolute_difference_in_changes_between_members_as_percent_of_their_mean_size": 16.7}, "rev-vdW-DF2 against HSE06": {"on_each_member's_sign": {"agree": 13, "disagree": 0, "too_close_to_tell": 5}, "on_each_pair's_order": {"agree": 118, "disagree": 0, "too_close_to_tell": 35}, "mean_difference": 0.035, "mean_absolute_difference_as_percent_of_the_mean_size": 28.0, "mean_absolute_difference_in_changes_between_members_as_percent_of_their_mean_size": 29.1}}}]}